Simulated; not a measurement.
{"property": "hyperfine couplings of a paramagnetic defect, as ESR and ENDOR would see them", "host": "α-Al₂O₃", "formula": "Al2O3", "defect": "Fe on a site of Al", "symbol": "Fe_Al", "charge": -2, "spin_S": "3/2", "method": "Every coupling is calculated by DFT, and not measured, in the plane-wave PAW program VASP 6.6.1 (a patched build), with the tensors as in Szász, Hornos, Marsman and Gali (Phys. Rev. B 88, 075202). Each is under its method's name: the screened hybrid HSE06; DD-PBE0, an unscreened hybrid with a share of 1/ε∞ = 0.322 of exact exchange (with ε∞ from r²SCAN in our DFT code); the meta-GGA r²SCAN; or the GGA PBEsol. With less exact exchange a trapped carrier tends to spread further. The cell has 190 sites, on r²SCAN's lattice from our DFT code, with the Γ point alone, a cutoff of 400 eV and the PAW files Al_GW, Fe_pv and O. The starting structure and the spin came from an earlier search over sites, shapes and spins, in r²SCAN and HSE06 in our DFT code. HSE06 relaxed it at that spin, aiming at forces under 0.05 eV/Å. Each method was then made self-consistent at that one structure and spin, from HSE06's orbitals. The contact term includes VASP's perturbative term for the core's polarisation at Fe and O, which VASP finds with a GGA's potential in every method. It leaves out the frozen core's polarisation at Al. No zero-field splitting is given, since this method can't give one for spins on heavier atoms or on separate anions. The calculation is scalar-relativistic, with no spin–orbit coupling, and so has no g shift and no orbital term. It has no vibrations either. Nuclear spins, moments and abundances are from EasySpin's table, after Stone (IAEA INDC(NDS)-0658 and 0650).", "lab_check": "For transition-metal guests' own nuclei, the method missed its check against 28 measured couplings: HSE06's median error in a coupling's size was 39%, with 8 within 30%. DD-PBE0's was 39%, r²SCAN's 51% and PBEsol's 48%. Even the 16 d³ and d⁵ ions of V to Fe, which have little orbital moment, were all too small in size in HSE06, by 30 to 57%. The 5 d⁷ and d⁸ ions of Co, Ni and Cu, whose orbital term is left out, were all too large, by 15 to 216%. For nuclei other than transition-metal guests' own, the method passed its check against 73 measured couplings of 45 centres: HSE06's median error in a coupling's size was 7%, with 65 within 30%. DD-PBE0's was 7%, r²SCAN's 10% and PBEsol's 19%. HSE06's median error in 16 measured quadrupole couplings' sizes was 8%, and 58 of 71 centres had the point group of their source's model. Signs weren't checked, and many of the measured values were read from abstracts or from others' tables. Another 8 measured centres have no finished calculation.", "known_error": "In tests in HSE06 on a few centres, the largest coupling of the atom with the most spin changed by up to 7% in a cell twice as large (5 centres, in SiC, AlN, Si₃N₄ and HfO₂), by up to 3% with a higher cutoff and finer grids (9 centres), and by under 1% when relaxed further (10). In the first two of those tests, weaker couplings changed by up to 11% and 6%. All of those were at the Γ point. For five more centres in smaller cells of InGaZnO₄, In₂O₃ and ZnO, three of them at a mean-value point, the higher cutoff and finer grids changed none by over 4%. In narrower gaps the spin reaches further, and the errors are larger: for Se⁺ in Si, in PBEsol, 512 sites on a mesh changed the nearest Si's coupling by about 20%, and a weaker one by over a factor of two. Each PAW file was tested on a few small radicals or free ions, against all-electron X2C in PySCF in the same functional, with the coupling's operator by our own code. Each isotope below has VASP's error in a for the worst test with s-like spin, and for the worst with pure p or d spin, whose a comes from polarisation alone, where there was such a test. Those errors are percentages of the all-electron HSE06 value, and a positive one lies on the side away from zero. With p or d spin, much of r²SCAN's and PBEsol's difference from HSE06 in a is this error in the core's treatment, so b and the atoms' spins compare the functionals more fairly. The field gradients weren't tested in that way. Quadrupole couplings of B, Zn, Ga, Ge and In may be somewhat off. Searching 61 defects again, with three times the random moves, found a lower state at 7 of their 183 stable charges (4%).", "definitions": "Couplings are for H = S·A·I, with the state's whole spin S, and include the sign of the isotope's magnetic moment. The isotropic part a is the contact term. The axial part b is half of the dipolar principal value of largest size, so an axial tensor has a + 2b along its axis and a − b across it. At g = 2, 28.0 MHz splits a line by 1 mT. Vzz is the electric field gradient's principal value of largest size, and η is |Vxx − Vyy|/|Vzz|. In the methods other than HSE06, b and Vzz are from the principal values whose axes lie nearest to HSE06's. An atom's spin is the net spin, in electrons, of all the space that is nearer to it than to any other atom, so a vacancy's is shared among its neighbours. The parts by angular momentum are those within its PAW sphere, which misses much of a diffuse orbital and can take in some of a neighbour's. Places are in Å from the defect's middle. They and the axes are in the Cartesian frame of the primitive cell below. A small v is a vacancy.", "notes": ["Spin lies in the d shell of Fe. Except in high-spin d⁵ and octahedral d³, the missing orbital term can change its couplings by up to a factor of three, or even their sign.", "The quadrupole coupling of Al may be somewhat too small, through its PAW file."], "structure_in_HSE06": {"in_words": "One Fe lies on a 6-fold site of Al, with 6 O at 2.02 to 2.29 Å.", "atoms_as_element_x_y_z_spin": ["Fe 0.00 0.00 0.00 2.81", "O -1.08 -1.58 0.66 0.02", "O -0.83 1.72 0.66 0.02", "O 1.91 -0.14 0.66 0.02", "O 0.76 1.35 -1.69 0.03", "O -1.55 -0.01 -1.69 0.03", "O 0.79 -1.33 -1.69 0.03"]}, "spin_on_all_atoms_by_element": {"HSE06": {"Al": 0.01, "Fe": 2.81, "O": 0.18}, "DD-PBE0": {"Al": 0.0, "Fe": 2.83, "O": 0.17}, "r²SCAN": {"Al": 0.01, "Fe": 2.79, "O": 0.2}, "PBEsol": {"Al": 0.0, "Fe": 2.78, "O": 0.23}}, "isotopes": {"⁵⁷Fe": {"I": "1/2", "γ/2π_MHz/T": 1.379, "natural_abundance_percent": 2.119, "tests_on_radicals": {"with pure d spin": {"all_electron_a_in_HSE06_MHz": -40.0, "VASP's_error_percent": {"HSE06": -3, "r²SCAN": 23, "PBEsol": 2}}}}, "¹⁷O": {"I": "5/2", "γ/2π_MHz/T": -5.774, "Q_barn": -0.0256, "natural_abundance_percent": 0.038, "tests_on_radicals": {"with s-like spin": {"all_electron_a_in_HSE06_MHz": -275, "VASP's_error_percent": {"HSE06": 3, "r²SCAN": 15, "PBEsol": 6}}, "with pure p spin": {"all_electron_a_in_HSE06_MHz": -58.8, "VASP's_error_percent": {"HSE06": 5, "r²SCAN": 69, "PBEsol": 19}}, "VASP's_error_in_b_in_HSE06_percent": 2}}, "²⁷Al": {"I": "5/2", "γ/2π_MHz/T": 11.103, "Q_barn": 0.1466, "natural_abundance_percent": 100.0, "tests_on_radicals": {"with s-like spin": {"all_electron_a_in_HSE06_MHz": 640, "VASP's_error_percent": {"HSE06": -1, "r²SCAN": -5, "PBEsol": 0}}, "with pure p spin": {"all_electron_a_in_HSE06_MHz": -118, "VASP's_error_percent": {"HSE06": 4, "r²SCAN": 11, "PBEsol": -4}}, "VASP's_error_in_b_in_HSE06_percent": 0}}}, "about_the_shells": "No symmetry was imposed on the runs. The approximate point group has those of the crystal's operations that keep the nearby atoms within 0.07 Å (0.2 Å in a flexible network, if its bonds match), and the main spins and their couplings within 15%, in HSE06 or on a mesh if one was run. Spins and tensors are averaged over it, since the supercell and its k-point often have less symmetry than the defect. Where they split like nuclei by more than that, the group found is too low. A shell is the nuclei of one element that lie about as far from the defect's middle and whose principal values match within about 5% of the largest, by symmetry or by chance. Its values are their mean, and its place, neighbours and axis are those of one of them. Only the defect's own atoms, those with the most spin and the most strongly coupled are given, and none that lies nearly as close to the defect's image in the next cell. The values are for one frozen structure, whose spin can be gathered on fewer atoms than ESR finds. A real centre that hops or tunnels between like distortions shows their average, and one on another of the host's sites may differ.", "approximate_point_group": "C3", "shells": [{"nucleus": "⁵⁷Fe", "count": 1, "role": "the defect's own and the one with the most spin in HSE06", "place_Å": "0.00 0.00 0.00", "neighbours": "6 O at 2.02 to 2.29 Å", "spin_on_each_atom": {"HSE06": 2.814, "DD-PBE0": 2.825, "r²SCAN": 2.793, "PBEsol": 2.776}, "spin_in_its_sphere_in_HSE06": {"s": 0.012, "p": 0.022, "d": 2.743}, "isotropic_a_MHz": {"HSE06": -18.3, "DD-PBE0": -19.2, "r²SCAN": -15.6, "PBEsol": -15.6}, "core's_part_of_a_in_HSE06_MHz": -29.8, "axial_b_MHz": {"HSE06": 1.99, "DD-PBE0": 1.92, "r²SCAN": 1.76, "PBEsol": 2.43}, "principal_values_in_HSE06_MHz": [-20.3, -20.3, -14.4], "axis_of_b_in_HSE06": "0.00 0.00 1.00"}, {"nucleus": "¹⁷O", "count": 3, "place_Å": "-1.55 -0.01 -1.69", "from_the_nearest_atom_with_the_most_spin_Å": 2.29, "neighbours": "3 Al at 1.78 to 1.89 Å and 1 Fe at 2.29 Å", "spin_on_each_atom": {"HSE06": 0.029, "DD-PBE0": 0.028, "r²SCAN": 0.032, "PBEsol": 0.038}, "spin_in_its_sphere_in_HSE06": {"s": 0.004, "p": 0.016}, "isotropic_a_MHz": {"HSE06": -11.6, "DD-PBE0": -11.3, "r²SCAN": -13.1, "PBEsol": -13.2}, "core's_part_of_a_in_HSE06_MHz": 0.82, "axial_b_MHz": {"HSE06": -1.79, "DD-PBE0": -1.77, "r²SCAN": -1.9, "PBEsol": -2.06}, "principal_values_in_HSE06_MHz": [-15.2, -10.1, -9.55], "axis_of_b_in_HSE06": "0.61 0.06 0.79", "quadrupole_coupling_eQVzz/h_MHz": {"HSE06": 2.79, "DD-PBE0": 2.82, "r²SCAN": 2.62, "PBEsol": 2.44}, "η_in_HSE06": 0.6}, {"nucleus": "¹⁷O", "count": 3, "place_Å": "-0.83 1.72 0.66", "from_the_nearest_atom_with_the_most_spin_Å": 2.02, "neighbours": "3 Al at 1.77 to 1.87 Å and 1 Fe at 2.02 Å", "spin_on_each_atom": {"HSE06": 0.024, "DD-PBE0": 0.023, "r²SCAN": 0.028, "PBEsol": 0.034}, "spin_in_its_sphere_in_HSE06": {"s": 0.002, "p": 0.009}, "isotropic_a_MHz": {"HSE06": -6.79, "DD-PBE0": -6.76, "r²SCAN": -7.58, "PBEsol": -6.72}, "core's_part_of_a_in_HSE06_MHz": 0.54, "axial_b_MHz": {"HSE06": -1.47, "DD-PBE0": -1.46, "r²SCAN": -1.61, "PBEsol": -1.71}, "principal_values_in_HSE06_MHz": [-9.73, -5.63, -5.01], "axis_of_b_in_HSE06": "-0.43 0.86 0.26", "quadrupole_coupling_eQVzz/h_MHz": {"HSE06": 2.14, "DD-PBE0": 2.18, "r²SCAN": 2.03, "PBEsol": 1.83}, "η_in_HSE06": 0.76}, {"nucleus": "²⁷Al", "count": 3, "place_Å": "-2.38 1.37 1.44", "from_the_nearest_atom_with_the_most_spin_Å": 3.1, "neighbours": "6 O at 1.77 to 2.03 Å", "spin_on_each_atom": {"HSE06": 0.0, "DD-PBE0": 0.0, "r²SCAN": 0.0, "PBEsol": -0.001}, "isotropic_a_MHz": {"HSE06": 0.67, "DD-PBE0": 0.6, "r²SCAN": 0.8, "PBEsol": 0.54}, "axial_b_MHz": {"HSE06": 0.68, "DD-PBE0": 0.68, "r²SCAN": 0.67, "PBEsol": 0.67}, "principal_values_in_HSE06_MHz": [2.02, -0.03, 0.01], "axis_of_b_in_HSE06": "0.79 -0.42 -0.45", "quadrupole_coupling_eQVzz/h_MHz": {"HSE06": -6.36, "DD-PBE0": -6.44, "r²SCAN": -6.09, "PBEsol": -6.04}, "η_in_HSE06": 0.47}, {"nucleus": "²⁷Al", "count": 1, "place_Å": "0.00 0.00 -2.77", "from_the_nearest_atom_with_the_most_spin_Å": 2.77, "neighbours": "6 O at 1.89 to 1.93 Å", "spin_on_each_atom": {"HSE06": 0.002, "DD-PBE0": 0.001, "r²SCAN": 0.001, "PBEsol": 0.002}, "spin_in_its_sphere_in_HSE06": {"p": -0.001}, "isotropic_a_MHz": {"HSE06": -0.83, "DD-PBE0": -0.85, "r²SCAN": -0.97, "PBEsol": -0.96}, "axial_b_MHz": {"HSE06": 0.91, "DD-PBE0": 0.91, "r²SCAN": 0.9, "PBEsol": 0.91}, "principal_values_in_HSE06_MHz": [-1.75, -1.75, 0.98], "axis_of_b_in_HSE06": "0.00 0.00 1.00", "quadrupole_coupling_eQVzz/h_MHz": {"HSE06": 1.39, "DD-PBE0": 1.41, "r²SCAN": 1.26, "PBEsol": 1.32}, "η_in_HSE06": 0.0}, {"nucleus": "²⁷Al", "count": 3, "place_Å": "0.00 2.66 -0.72", "from_the_nearest_atom_with_the_most_spin_Å": 2.76, "neighbours": "6 O at 1.80 to 2.09 Å", "spin_on_each_atom": {"HSE06": -0.001, "DD-PBE0": -0.001, "r²SCAN": 0.0, "PBEsol": 0.0}, "spin_in_its_sphere_in_HSE06": {"p": -0.001}, "isotropic_a_MHz": {"HSE06": -0.64, "DD-PBE0": -0.64, "r²SCAN": -0.72, "PBEsol": -0.89}, "axial_b_MHz": {"HSE06": 0.89, "DD-PBE0": 0.89, "r²SCAN": 0.89, "PBEsol": 0.89}, "principal_values_in_HSE06_MHz": [-1.55, -1.5, 1.14], "axis_of_b_in_HSE06": "0.00 0.96 -0.27", "quadrupole_coupling_eQVzz/h_MHz": {"HSE06": -3.22, "DD-PBE0": -3.25, "r²SCAN": -3.05, "PBEsol": -3.05}, "η_in_HSE06": 0.82}, {"nucleus": "²⁷Al", "count": 3, "place_Å": "-0.03 2.78 1.92", "from_the_nearest_atom_with_the_most_spin_Å": 3.38, "neighbours": "6 O at 1.83 to 1.99 Å", "spin_on_each_atom": {"HSE06": 0.001, "DD-PBE0": 0.001, "r²SCAN": 0.001, "PBEsol": 0.001}, "isotropic_a_MHz": {"HSE06": 0.32, "DD-PBE0": 0.27, "r²SCAN": 0.4, "PBEsol": 0.17}, "axial_b_MHz": {"HSE06": 0.53, "DD-PBE0": 0.53, "r²SCAN": 0.53, "PBEsol": 0.54}, "principal_values_in_HSE06_MHz": [1.39, -0.27, -0.15], "axis_of_b_in_HSE06": "0.02 0.81 0.58", "quadrupole_coupling_eQVzz/h_MHz": {"HSE06": -7.23, "DD-PBE0": -7.3, "r²SCAN": -6.95, "PBEsol": -6.9}, "η_in_HSE06": 0.17}, {"nucleus": "¹⁷O", "count": 3, "place_Å": "0.92 1.38 2.77", "from_the_nearest_atom_with_the_most_spin_Å": 3.23, "neighbours": "4 Al at 1.85 to 1.97 Å", "spin_on_each_atom": {"HSE06": 0.003, "DD-PBE0": 0.003, "r²SCAN": 0.003, "PBEsol": 0.004}, "spin_in_its_sphere_in_HSE06": {"p": 0.001}, "isotropic_a_MHz": {"HSE06": -0.28, "DD-PBE0": -0.26, "r²SCAN": -0.36, "PBEsol": -0.01}, "core's_part_of_a_in_HSE06_MHz": 0.07, "axial_b_MHz": {"HSE06": -0.38, "DD-PBE0": -0.38, "r²SCAN": -0.4, "PBEsol": -0.39}, "principal_values_in_HSE06_MHz": [-1.04, 0.1, 0.09], "axis_of_b_in_HSE06": "0.31 0.50 0.81", "quadrupole_coupling_eQVzz/h_MHz": {"HSE06": 2.32, "DD-PBE0": 2.32, "r²SCAN": 2.22, "PBEsol": 2.17}, "η_in_HSE06": 0.43}], "agreement_between_methods": {"about": "Each is against HSE06. The overlap is 1 − Σ|s − s′|/Σ(|s| + |s′|) over all atoms, and is 1 where their spins are the same. The counts and the mean are over the shells above that have a principal value of 5 MHz or more in HSE06, and the mean is of the changes' sizes, in the principal value whose axis lies nearest to that of HSE06's largest.", "DD-PBE0": {"overlap_of_the_atoms'_spins": 1.0, "shells_with_the_same_sign_of_a": "3 of 3", "same_strongest_shell": true, "mean_change_in_the_largest_principal_value_percent": 2}, "r²SCAN": {"overlap_of_the_atoms'_spins": 0.99, "shells_with_the_same_sign_of_a": "3 of 3", "same_strongest_shell": true, "mean_change_in_the_largest_principal_value_percent": 12}, "PBEsol": {"overlap_of_the_atoms'_spins": 0.98, "shells_with_the_same_sign_of_a": "3 of 3", "same_strongest_shell": true, "mean_change_in_the_largest_principal_value_percent": 10}}, "host_crystal": {"space_group": "R-3c", "primitive_cell_Å": ["-4.7596 0.0000 0.0000", "2.3798 -4.1219 0.0000", "-2.3798 1.3740 4.3321"], "supercell_matrix": [[-2, -3, -1], [0, 2, -1], [3, 0, -1]], "nearest_image_Å": 12.7}, "run_times": ["a rough start in PBEsol or PBEsol+U, an HSE06 relaxation, and the couplings in HSE06 and then in the three other methods, in VASP (190 atoms): 4,984 s on 16 vCPUs (AMD EPYC)."]}